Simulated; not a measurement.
{"formula": "Ca3ZrSi2O9", "space_group": "P2_1/c", "property": "point defect", "of": {"defect": "Ca vacancy", "site": ["Ca", "4e", 0.3646, 0.0788, 0.3871]}, "method": {"name": "r²SCAN supercell at one k-point, searched from several starting structures in PBEsol, corrected for its size, and set against HSE06's band edges", "program": "VASP 6.6.1, with our DFT code for the band edges and the permittivity, and pydefect 0.10.1 for the correction", "known_error": "This sort of defect wasn't checked systematically, but donors' levels deeper than 0.1 eV were 0.4 eV from measured ones on average, and anion vacancies' 0.6 eV, and localised holes were up to 0.8 eV too deep; formation energies were 0.5 eV off for Schottky and Frenkel pairs, nearly all in halides, and a like calculation of neutral oxygen vacancies was 0.8 eV off."}, "notes": ["The remaining notes are on the crystal's structure and ground state.", "The gap in r²SCAN is typically 20 to 30% too narrow, by our tests."], "caution": "Some of these results are doubtful; see the notes after them.", "structure": {"cell": {"a": 7.374, "b": 10.181, "c": 10.425, "beta": 91.09}, "sites": [["Ca", "4e", 0.1183, 0.1721, 0.0883], ["Ca", "4e", 0.3646, 0.0788, 0.3871], ["Ca", "4e", 0.3732, 0.6955, 0.4003], ["Zr", "4e", 0.1228, 0.5643, 0.1149], ["Si", "4e", 0.1674, 0.6234, 0.6833], ["Si", "4e", 0.4017, 0.1352, 0.809], ["O", "4e", 0.0856, 0.0047, 0.2532], ["O", "4e", 0.095, 0.111, 0.511], ["O", "4e", 0.1063, 0.7363, 0.2436], ["O", "4e", 0.1418, 0.6191, 0.5308], ["O", "4e", 0.3061, 0.5002, 0.2631], ["O", "4e", 0.3425, 0.6083, 0.0154], ["O", "4e", 0.3557, 0.235, 0.2246], ["O", "4e", 0.3792, 0.1679, 0.9585], ["O", "4e", 0.3834, 0.6063, 0.7265]], "relaxed_in": "r²SCAN", "starting_structure": "a measured one from the Crystallography Open Database"}, "values": {"host_band_gap_eV": 6.33, "stable_charges": null, "transition_levels": [{"charges": "+4/+3", "above_valence_band_eV": 0.04, "below_conduction_band_eV": 6.29}, {"charges": "+3/+2", "above_valence_band_eV": 0.07, "below_conduction_band_eV": 6.26}, {"charges": "+2/+1", "above_valence_band_eV": 1.03, "below_conduction_band_eV": 5.3}, {"charges": "+1/0", "above_valence_band_eV": null, "below_conduction_band_eV": null}, {"charges": "0/-1", "above_valence_band_eV": null, "below_conduction_band_eV": null}, {"charges": "-1/-2", "above_valence_band_eV": 1.86, "below_conduction_band_eV": 4.48, "kind": "hole localised at the defect"}], "formation_energy_with_fermi_level_at_valence_band_top_eV": {"+4": 1.64, "+3": 1.68, "+2": 1.75, "+1": 2.79, "0": null, "-1": 5.1, "-2": 6.96}, "formation_energy_with_fermi_level_in_mid_gap_eV": 0.62, "growth_for_these_energies": {"favours_the_defect": "most", "chemical_potentials_from_elements_at_0_K_eV": {"Ca": -5.92}, "in_equilibrium_with": ["O₂ gas at 1000 K and 1 bar", "solid ZrO₂ from the Materials Project", "solid CaSiO₃ from the Materials Project"]}, "opposite_growth": {"chemical_potentials_from_elements_at_0_K_eV": {"Ca": -2.04}, "in_equilibrium_with": ["solid ZrSi from the Materials Project", "solid Ca₂SiO₄ from the Materials Project", "solid Ca₂Zr₇O₁₆ (structure by analogy)"], "adds_to_formation_energy_eV": 3.88}, "unpaired_electrons": {"+4": 0, "+3": 1, "+2": 2, "+1": 1, "0": 0, "-1": 1, "-2": 0}, "capture_of_a_carrier": {"charge_before": -1, "captures": "electron", "zero_phonon_line_eV": 4.48, "relaxation_energy_eV": 1.28, "mean_phonon_energy_meV": 73, "huang_rhys_factor": 17.6, "classical_barrier_to_nonradiative_capture_eV": 2.0, "emission_peak_if_radiative_eV": 3.2, "emission_width_at_300_K_eV": 0.76}}, "ground_state": {"method": "r²SCAN", "program": "our DFT code", "energy_above_hull_meV_per_atom": 0, "magnetic_order": "none"}, "notes_on_the_results": {"notes": ["Charges from +4 to −2 were calculated, in a supercell of 120 atoms whose images lie 12.6 Å apart. There, at one mean-value k-point, away from Γ, VASP relaxed 56 defect structures with PBEsol, and then, with r²SCAN, the best at each charge that the defect held. A relaxation stops, often at its first step in the second functional, once it is predicted to gain under 4 meV more in the first or 8 meV in the second, and that gain is counted. One that runs out of steps may have up to 50 meV left. The size correction (after Kumagai and Oba) uses a static permittivity of 10.1 to 12.6 by axis. Of three sites it is on the one that is lowest at a charge of −2, by 0.45 and 0.99 eV in PBEsol. Its other charges were started only there, and on another site its levels may differ.", "Aligned by the mean electrostatic potential, HSE06's valence-band top lies 0.77 eV below r²SCAN's, and its conduction-band bottom 0.36 eV above r²SCAN's, whose gap is 5.21 eV with the supercell's settings. Unless it is said below, a deep level stays put while those edges move, so its depth changes by that edge's shift.", "The charges' crossing (+1/−2) lies 1.39 eV above the valence-band top. At the level (−1/−2) the hole is localised on a single O (one with 2 Ca and 1 Si neighbours). Its energy is taken from the orbital that it empties, in the distorted cell with that orbital filled, since r²SCAN would spread it out, and moves with the valence-band top from r²SCAN to HSE06.", "At a charge of −2, its 7 nearest O (at first 2.32 to 2.69 Å away) move by up to 0.4 Å outwards. At a charge of +1, with one unpaired electron and 91% of the atoms' spin on two O, one O atom nearby moves 2.9 Å, into the empty site, and then has 1 O at 1.34 Å. At a charge of +2, with two unpaired electrons and 88% of the atoms' spin on two O, one O atom nearby moves 1.6 Å towards the site, and then has 1 O at 1.25 Å, while 3 other O atoms move 0.8 to 1.0 Å towards the site. At a charge of +3, with one unpaired electron and 84% of the atoms' spin on three O, one O atom nearby moves 2.5 Å, into the empty site, and then has 2 O at 1.38 Å. At a charge of +4, one O atom nearby moves 2.6 Å, into the empty site, and then has 1 O at 1.29 Å, while one other O atom moves 2.2 Å towards the site, and 3 atoms have between them formed 2 O–O bonds of 1.29 to 1.47 Å. At a charge of −1 the defect has the localised hole. 78% of its orbital is on one O, with 12% on another O nearby. The first O's bond to Si, of 1.59 Å, lengthens by 0.06 Å, and its 2 bonds to Ca, of 2.21 to 2.42 Å, lengthen by between 0.14 and 0.36 Å. The O moves 0.23 Å relative to those neighbours.", "At a charge of 0 it or the atoms near it can rearrange, but the best such structure that was found misses being stable by 0.22 eV where it comes nearest: one O atom nearby moves 2.9 Å, into the empty site, and then has 1 O at 1.50 Å.", "At a charge of −1 the defect can capture an electron from the conduction-band bottom, which frees 4.48 eV. The atoms then move, by 2.5 amu^½ Å in mass-weighted distance, and give 1.28 eV to phonons, so the emission peaks at 3.20 eV. Of that relaxation, 0.36 eV is the correction for the cell's size, mostly for the ions' polarisation beyond it. The motion and its forces are only those within the cell. By the forces that set off that motion, the phonons' mean energy is 73 meV, and so the Huang–Rhys factor is 18. That makes the band 0.72 eV wide at half its height in the cold, and 0.76 eV at 300 K. The two states' parabolas cross 2.0 eV up, which is the classical barrier to capture without light. Any error in HSE06's gap passes into these energies. Stiff modes rule the phonons' mean energy, so the Huang–Rhys factor is a lower bound. The electron is taken from its band's edge, though by this method it first traps itself in this crystal, by 1.03 eV, which would lower the zero-phonon line by as much. In our tests in GaN, this method's emission peaks were 0.15 to 0.9 eV too low.", "At a charge of +3 at least one starting structure didn't settle, or rearranged the whole cell, and is left out. At a charge of 0 or above, the vacancy's holes can bond the anions around it in many ways. So further starting structures brought those anions together, or moved one towards the empty site. The most promising new structures, if any, were also relaxed in r²SCAN, and count where it finds them clearly lower. A still lower one isn't ruled out. That near the valence-band top, and at so high a charge, (+4/+3) and (+3/+2) may not lie in the gap at all, given the error of the correction for the cell's size.", "The closed shell at a charge of 0 came out unstable beside a stable open one, from whose structure it wasn't started. So a lower form or spin of it may have been missed, and its energy and levels aren't settled. By this method a hole also traps itself in the perfect crystal, by 0.93 eV, so no more than the rest of its depth binds it to the defect.", "These numbers aren't settled, and are only for information. The charges that came out stable are +4, +3, +2, +1, −1 and −2. With the Fermi level at the valence-band top, the formation energy came out at 4.16 eV at a charge of 0. Counted from the valence-band top, the runs put the level (+1/−1) at 1.16 eV.", "O₂ is taken as no richer than at 1000 K and 1 bar, and all else is at 0 K. With the Fermi level less than 2.86 eV below the conduction-band bottom its energy is below zero, so it would form until it had pushed the Fermi level back.", "The size correction reaches 1.7 eV, so the energy at a charge of +4 is less sure. The level (+4/+3) lies inside r²SCAN's own valence band, and would leave the gap if it moved with that edge to HSE06's. The level (+3/+2) lies inside r²SCAN's own valence band, and would leave the gap if it moved with that edge to HSE06's. By this method, the last hole at a charge of +4, +3 and +2 is bound hardly more deeply, if at all, than one that traps itself in the perfect crystal, which gains 0.93 eV with its self-interaction avoided. So it may belong or pass to the host, and those charges may not be stable. The charge +3 is stable by only 0.02 eV, which is within this method's error, so it may not be stable at all. Each charge's spin was chosen at a k-point that splits degenerate levels, and in PBEsol unless another came close there, so a higher one may be the true one. Only the nearest neighbours are listed, so longer bonds may be left out. HSE06 often makes so wide a gap too narrow, by a few tenths of an eV or, in the widest, by over 2 eV, so levels may lie further from one edge or both than is given, and one just inside the true gap may be missed. The edges' error also passes into the formation energies of charged states, and of those with a shallow or localised carrier."]}, "run_times": {"this_property": ["Our DFT code, r²SCAN single point (60 atoms, 12 k-points): 11 s on 16 vCPUs (AMD EPYC).", "Our DFT code, HSE06 single point with band energies (60 atoms, 12 k-points, bands at 4 k-points): 5.7 min on 32 vCPUs (AMD EPYC).", "Our DFT code, r²SCAN single point with band energies (60 atoms, 36 k-points, bands at 4 k-points): 20 s on 16 vCPUs (AMD EPYC).", "Our DFT code, r²SCAN DFPT Γ-point phonons, permittivity and Born charges with their ground state (60 atoms, 12 k-points, further k-points of its own for the field's response): 5.7 min on 16 vCPUs (AMD EPYC).", "pydefect, finite-size charge corrections, 53 runs: 2 to 4 s each on 4 vCPUs, summing to 2.3 min.", "Its runs, timed or not, include those on the perfect crystal, and any on an element, but not those behind its hull of competing phases."]}}